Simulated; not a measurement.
{"formula": "Ba2ZrO4", "space_group": "I4/mmm", "property": "Seebeck coefficient against doping and temperature", "of": {"carriers": "electrons"}, "method": {"name": "Boltzmann equation at a constant relaxation time, on r²SCAN's bands with spin–orbit coupling", "program": "The DFT code and BoltzTraP2 26.3.1", "known_error": "In our only tests with gaps over 1 eV in r²SCAN, on three oxides and TiCoSb, whose gaps reach 2.2 eV, it fell short of all 14 measured coefficients, typically by a third."}, "notes": ["BoltzTraP2 interpolated the bands from 226 k-points that symmetry leaves distinct, and misses further points near the edges by about 1 meV.", "Each mass is that of one parabolic band with as many electrons and the same conductivity or Seebeck coefficient.", "While one sign of carrier conducts, the coefficient depends on how the relaxation time changes with energy, and not on its length. The second set of values has scattering in proportion to the density of states, which in doped crystals missed measurements by more, nearly always falling short, and sometimes had the wrong sign.", "The highest power factor is sought among the dopings of 10¹⁷ to 10²¹ per cm³ that give the coefficient the carriers' own sign, and leave the Fermi level within 0.5 eV of the gap.", "Doping only moves the Fermi level in the static crystal's bands, which is crude at 10²¹ per cm³. Phonon drag and polarons are left out, and whether the crystal can be so doped or so heated isn't calculated.", "The remaining notes are on the crystal's structure and ground state.", "The gap in r²SCAN is typically 20 to 30% too narrow, by our tests."], "caution": "Some of these results are doubtful; see the notes after them.", "values": {"net_doping_per_cm3": [1e+18, 1e+19, 1e+20, 1e+21], "seebeck_coefficient_microvolt_per_K": {"300 K": [-522, -324, -131, -21], "600 K": [-585, -387, -190, -51], "900 K": [-626, -427, -231, -82]}, "seebeck_coefficient_with_scattering_by_density_of_states_microvolt_per_K": {"300 K": [-503, -308, -126, 13], "600 K": [-574, -376, -180, 8], "900 K": [-605, -406, -208, -10]}, "seebeck_coefficient_by_axis_microvolt_per_K": {"a": {"300 K": [-522, -324, -131, -19], "600 K": [-585, -387, -190, -46], "900 K": [-624, -426, -229, -76]}, "c": {"300 K": [-440, -243, -57, -132], "600 K": [-661, -472, -362, -207], "900 K": [-918, -722, -533, -230]}}, "conductivity_over_relaxation_time_1e18_per_ohm_m_s": {"300 K": [0.049, 0.49, 4.8, 41], "600 K": [0.048, 0.48, 4.7, 40], "900 K": [0.046, 0.46, 4.6, 39]}, "conductivity_over_relaxation_time_by_axis_1e18_per_ohm_m_s": {"a": {"300 K": [0.073, 0.73, 7.2, 60], "600 K": [0.072, 0.71, 7.1, 59], "900 K": [0.069, 0.69, 6.8, 56]}, "c": {"300 K": [0.00035, 0.0033, 0.018, 2.7], "600 K": [0.00024, 0.0024, 0.022, 3.7], "900 K": [0.00063, 0.0064, 0.076, 4.6]}}, "fermi_level_above_the_conduction_band_bottom_eV": {"300 K": [-0.1, -0.04, 0.05, 0.38], "600 K": [-0.24, -0.12, 0.02, 0.36], "900 K": [-0.4, -0.22, -0.02, 0.33]}, "conductivity_mass_in_electron_masses": {"300 K": [0.58, 0.58, 0.58, 0.68], "600 K": [0.59, 0.59, 0.6, 0.7], "900 K": [0.61, 0.61, 0.61, 0.72]}, "seebeck_mass_in_electron_masses": {"300 K": [1.2, 1.2, 1.1, 0.71], "600 K": [1.0, 1.0, 0.95, 0.86], "900 K": [0.93, 0.93, 0.9, 0.95]}, "highest_power_factor_over_relaxation_time_1e10_W_per_m_K2_s": {"300 K": 8.7, "600 K": 17, "900 K": 28}, "doping_at_that_power_factor_per_cm3": {"300 K": 7e+19, "600 K": 1e+20, "900 K": 2e+20}, "seebeck_coefficient_at_that_power_factor_microvolt_per_K": {"300 K": -165, "600 K": -165, "900 K": -159}, "gap_of_these_bands_eV": 3.61}, "structure": {"cell": {"a": 4.196, "c": 13.475}, "sites": [["Ba", "4e", 0, 0, 0.3526], ["Zr", "2a", 0, 0, 0], ["O", "4c", 0, 0.5, 0], ["O", "4e", 0, 0, 0.1572]], "relaxed_in": "r²SCAN", "starting_structure": "a calculated one from the Materials Project"}, "ground_state": {"method": "r²SCAN", "program": "dft", "energy_above_hull_meV_per_atom": 0, "magnetic_order": "none"}, "notes_on_the_results": {"notes": ["The bands have a gap of 3.61 eV, against a gap of 3.62 eV without spin–orbit coupling.", "Within 0.3 eV of their bottom, the conduction bands have minima at Γ (one valley) and at the zone-boundary point k = (0, 0, 1) (one valley, 0.28 eV higher). Here k is in the reciprocal axes of the conventional cell. Valleys with a barrier of under 15 meV between them count as one.", "The values without an axis are for grains of all orientations side by side. It can conduct under 5% as well along c as it does at best, so the coefficient there is of little use."]}, "run_times": {"this_property": ["r²SCAN+SOC single point with band energies, 3 runs (7 atoms, 72 k-points): from 12 s (bands at 68 k-points) to 32 s (bands at 150 k-points) on 16 vCPUs, summing to 58 s.", "BoltzTraP2, band interpolation and Boltzmann transport (7 atoms, 11 bands, 226 irreducible k-points): 7 s on 4 vCPUs (AMD EPYC).", "BoltzTraP2, band interpolation and search for valleys (7 atoms, 11 bands, 226 irreducible k-points): 4 s on 4 vCPUs (AMD EPYC).", "Together these used 16 vCPU-minutes."]}}